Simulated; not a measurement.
{"formula": "C4H8AgBF4S2", "space_group": "P-1", "property": "band gap under pressure", "method": {"name": "r²SCAN+rVV10, from cells of slightly less and more volume with the shape and atoms relaxed, at 0 K", "program": "dft", "known_error": "In our tests of r²SCAN on nine mostly stiff crystals without moments, the gap's dE/d ln V was on average 1.0 eV from the measured one and its dE/dP 7 meV per GPa, though a soft crystal's error per GPa can be many times that."}, "notes": ["The remaining notes are on the crystal's structure and ground state.", "r²SCAN+rVV10 puts Cu's and Ag's filled d levels too high, so such a compound's gap is typically 0.6 to 1.1 eV too narrow, and can close."], "caution": "Some of these results are doubtful; see the notes after them.", "structure": {"cell": {"a": 6.297, "b": 7.712, "c": 9.024, "alpha": 83.52, "beta": 81.88, "gamma": 84.73}, "sites": [["Ag", "2i", 0.1927, 0.0895, 0.9986], ["B", "2i", 0.4692, 0.2387, 0.3005], ["C", "2i", 0.0317, 0.8123, 0.3686], ["C", "2i", 0.066, 0.3431, 0.6771], ["C", "2i", 0.2491, 0.6428, 0.0746], ["C", "2i", 0.274, 0.8091, 0.3281], ["H", "2i", 0.004, 0.191, 0.5087], ["H", "2i", 0.0083, 0.5324, 0.3694], ["H", "2i", 0.0473, 0.0653, 0.6783], ["H", "2i", 0.2385, 0.3397, 0.6401], ["H", "2i", 0.2843, 0.6429, 0.9529], ["H", "2i", 0.3226, 0.5247, 0.131], ["H", "2i", 0.3404, 0.9165, 0.3701], ["H", "2i", 0.3542, 0.6869, 0.3735], ["S", "2i", 0.0384, 0.3589, 0.8781], ["S", "2i", 0.364, 0.8285, 0.1269], ["F", "2i", 0.2837, 0.2562, 0.2255], ["F", "2i", 0.3787, 0.8823, 0.7697], ["F", "2i", 0.4123, 0.1799, 0.4501], ["F", "2i", 0.4443, 0.5981, 0.7131]], "relaxed_in": "r²SCAN+rVV10", "starting_structure": "a measured one from the Crystallography Open Database"}, "values": {"gap_slope_with_pressure_meV_per_GPa": null, "gap_slope_with_log_volume_eV": null, "least_direct_gap_slope_with_log_volume_eV": null, "hydrostatic_bulk_modulus_GPa": null}, "ground_state": {"method": "r²SCAN+rVV10", "program": "dft", "energy_above_hull_meV_per_atom": 27, "band_gap_eV": 3.12, "magnetic_order": "none"}, "notes_on_the_results": {"notes": ["Under pressure the structure rearranges, with atoms moving by up to 0.26 Å, so the numbers that follow may be far off, and don't count as results. With 2% less and more volume (steps of 0.02 in ln V), and the shape and atoms relaxed, the pressure changes by +0.22 and −0.23 GPa, which is a bulk modulus of 11.2 GPa. Each 1% of volume changes a by 0.08%, b by 0.31% and c by 0.53%, and the angles too. The r²SCAN+rVV10 gap changes by −80 meV when squeezed and by +68 meV when stretched. Those make no single slope. The squeezed side alone gives a dE/d ln V of 4.01 eV and the stretched side 3.42, and neither counts as a result. The least direct gap changes by −63 meV when squeezed and by +49 meV when stretched. Those make no single slope. The squeezed side alone gives a dE/d ln V of 3.15 eV and the stretched side 2.47, and neither counts as a result.", "Its elastic constants didn't settle whether the structure is mechanically stable, and these results are for it with its symmetry kept.", "The remaining notes are on the crystal's structure and ground state.", "Its volume ends 8% smaller than in the measured structure from which it began. The calculation leaves out thermal and zero-point expansion.", "The crystal's relaxation began in space group P-1 with 80 atoms in the primitive cell, and ended within 0.03 Å of a smaller cell in that group."]}, "run_times": {"this_property": ["r²SCAN+rVV10 relaxation in a fixed cell, 11 runs (40 atoms, 96 k-points): from 12 s (1 step) to 3.2 min (10 steps) on 16 vCPUs, summing to 14 min.", "r²SCAN+rVV10 single point with band energies, 3 runs (40 atoms, 24 k-points, bands at 46 k-points): 9 to 18 s each on 16 vCPUs, summing to 45 s.", "Together these used 3.8 vCPU-hours."]}}